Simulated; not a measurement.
{"formula": "Cu2ScInO4", "space_group": "P-3m1", "property": "point defect", "of": {"defect": "N on O's site", "site": ["O", "2d", "1/3", "2/3", 0.4056]}, "method": {"name": "r²SCAN supercell at one k-point, searched from several starting structures in PBEsol, corrected for its size, and set against HSE06's band edges", "program": "VASP 6.6.1, with our DFT code for the band edges and the permittivity, and pydefect 0.10.1 for the correction", "known_error": "Twenty-four acceptors' levels were 0.26 eV from measured ones on average, and mostly too deep, and localised holes were up to 0.8 eV too deep; formation energies were 0.5 eV off for Schottky and Frenkel pairs, nearly all in halides, and a like calculation of neutral oxygen vacancies was 0.8 eV off."}, "notes": ["Charges from +1 to −1 were calculated, in a supercell of 72 atoms whose images lie 9.8 Å apart. There, at one mean-value k-point, away from Γ, VASP relaxed nine defect structures with PBEsol, and then, with r²SCAN, the best at each charge that the defect held. A relaxation stops, often at its first step in the second functional, once it is predicted to gain under 4 meV more in the first or 8 meV in the second, and that gain is counted. One that runs out of steps may have up to 50 meV left. The size correction (after Kumagai and Oba) uses a static permittivity of 7.3 to 12.2 by axis. Of two sites it is on the one that is lowest at a charge of −1, by 0.71 eV in PBEsol. Its other charges were started only there, and on another site its levels may differ.", "N₂ and O₂ are taken as no richer than at 1000 K and 1 bar, and all else is at 0 K.", "Only the nearest neighbours are listed, so longer bonds may be left out.", "The remaining notes are on the crystal's structure and ground state.", "r²SCAN binds monovalent Cu in oxides too weakly against divalent Cu and the metal, by about 0.1 eV for each Cu atom in our test against measurement. So it makes Cu₂O unstable against CuO and Cu, though the real one is stable.", "r²SCAN puts Cu's and Ag's filled d levels too high, so such a compound's gap is typically 0.8 to 1.5 eV too narrow, and can close."], "caution": "Some of these results are doubtful; see the notes after them.", "structure": {"cell": {"a": 3.26, "c": 11.46}, "sites": [["Cu", "2d", "1/3", "2/3", 0.2455], ["Sc", "1a", 0, 0, 0], ["In", "1b", 0, 0, 0.5], ["O", "2d", "1/3", "2/3", 0.0871], ["O", "2d", "1/3", "2/3", 0.4056]], "relaxed_in": "r²SCAN", "starting_structure": "a calculated one from the Open Quantum Materials Database"}, "values": {"host_band_gap_eV": 2.11, "stable_charges": [0, -1], "further_charges_may_be_stable": true, "transition_levels": [{"charges": "0/-1", "above_valence_band_eV": 0.62, "below_conduction_band_eV": 1.49, "kind": "hole localised at the defect"}], "formation_energy_with_fermi_level_at_valence_band_top_eV": {"0": 3.76, "-1": 4.38}, "formation_energy_with_fermi_level_in_mid_gap_eV": 3.33, "growth_for_these_energies": {"favours_the_defect": "most", "chemical_potentials_from_elements_at_0_K_eV": {"N": -1.03, "O": -1.54}, "in_equilibrium_with": ["the phases into which the crystal would decompose, in its place", "elemental Cu", "N₂ gas at 1000 K and 1 bar", "solid CuO from the Materials Project"]}, "unpaired_electrons": {"0": 1, "-1": 0}, "capture_of_a_carrier": {"charge_before": 0, "captures": "electron", "zero_phonon_line_eV": 1.49, "relaxation_energy_eV": 0.37, "mean_phonon_energy_meV": 66, "huang_rhys_factor": 5.5, "classical_barrier_to_nonradiative_capture_eV": 0.85, "emission_peak_if_radiative_eV": 1.12, "emission_width_at_300_K_eV": 0.4}}, "ground_state": {"method": "r²SCAN", "program": "our DFT code", "energy_above_hull_meV_per_atom": 19, "magnetic_order": "none"}, "notes_on_the_results": {"notes": ["Aligned by the mean electrostatic potential, HSE06's valence-band top lies 0.74 eV below r²SCAN's, and its conduction-band bottom 0.28 eV above r²SCAN's, whose gap is 1.09 eV with the supercell's settings. Unless it is said below, a deep level stays put while those edges move, so its depth changes by that edge's shift.", "At the level (0/−1) the hole is localised on a single Cu (one with 1 N and 1 O neighbours). Its energy is taken from the orbital that it empties, in the distorted cell with that orbital filled, since r²SCAN would spread it out, and moves with the valence-band top from r²SCAN to HSE06. It isn't known whether the defect can turn positive, since no starting structure put a second hole into the first one's distortion.", "At a charge of −1, it has 1 Cu at 1.80 Å and 3 In at 2.12 Å, where O had 1 Cu at 1.83 Å and 3 In at 2.17 Å. At a charge of 0 the defect has the localised hole. 52% of its orbital is on one Cu, with 16% on one N nearby. The Cu's bond to N, of 1.80 Å, shortens by 0.04 Å, and its bond to O, of 1.84 Å, shortens by 0.02 Å.", "These energies put the crystal 19 meV per atom above its competing phases of other formulas, which is within the functional's error, so it is taken as level with them, which narrows the chemical potentials' range or fixes them.", "At a charge of 0 the defect can capture an electron from the conduction-band bottom, which frees 1.49 eV. The atoms then move, by 1.2 amu^½ Å in mass-weighted distance, and give 0.37 eV to phonons, so the emission peaks at 1.12 eV. Of that relaxation, 0.18 eV is the correction for the cell's size, mostly for the ions' polarisation beyond it. The motion and its forces are only those within the cell. By the forces that set off that motion, the phonons' mean energy is 66 meV, and so the Huang–Rhys factor is 5.5. That makes the band 0.37 eV wide at half its height in the cold, and 0.40 eV at 300 K. The two states' parabolas cross 0.85 eV up, which is the classical barrier to capture without light. Any error in HSE06's gap passes into these energies. Stiff modes rule the phonons' mean energy, so the Huang–Rhys factor is a lower bound. In our tests in GaN, this method's emission peaks were 0.15 to 0.9 eV too low."]}, "run_times": {"this_property": ["Our DFT code, r²SCAN single point (8 atoms, 98 k-points): 5 s on 4 vCPUs (Intel Xeon).", "Our DFT code, HSE06 single point with band energies (8 atoms, 192 k-points, bands at 4 k-points): 53 s on 16 vCPUs (Intel Xeon).", "Our DFT code, r²SCAN single point with band energies (8 atoms, 225 k-points, bands at 4 k-points): 4 s on 4 vCPUs (Intel Xeon).", "Our DFT code, r²SCAN DFPT Γ-point phonons, permittivity and Born charges with their ground state (8 atoms, 192 k-points, further k-points of its own for the field's response): 23 s on 16 vCPUs (AMD EPYC).", "pydefect, finite-size charge corrections, 12 runs: 2 to 5 s each on 4 vCPUs (Intel Xeon), summing to 32 s.", "Its runs, timed or not, include those on the perfect crystal, and any on an element, but not those behind its hull of competing phases."]}}